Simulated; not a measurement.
{"formula": "AgNiF2", "space_group": "R-3m", "property": "band gap", "method": {"name": "HSE06, without phonons or spin–orbit coupling", "program": "dft", "known_error": "In our tests HSE06 left no gap in two magnets that are measured to have one of about 1 eV or more."}, "notes": ["The calculation keeps the crystal's symmetry, so it could miss a gap that needs orbitals or charges to order, or atoms to pair.", "The remaining notes are on the crystal's structure and ground state.", "r²SCAN+U+rVV10 can choose the wrong magnetic order, or give one to a crystal that really has none."], "caution": "The crystal's structure or ground state is in some doubt; see the notes after the results.", "values": {"band_gap_eV": 0.0, "sizes_of_the_largest_moments_within_atomic_spheres_μB": {"Ni": 1.74, "F": 0.1}}, "structure": {"cell": {"a": 2.943, "c": 24.058}, "sites": [["Ag", "3a", 0, 0, 0], ["Ni", "3b", 0, 0, 0.5], ["F", "6c", 0, 0, 0.1236]], "relaxed_in": "r²SCAN+U+rVV10 (U = 2.4 eV on Ni)", "starting_structure": "a calculated one from the Alexandria database"}, "ground_state": {"method": "r²SCAN+U+rVV10", "program": "dft", "energy_above_hull_meV_per_atom": 293, "band_gap_eV": 0.0, "magnetic_order": "ferromagnetic", "kind_of_order_is_decided_in_this_method": false}, "notes_on_the_results": {"notes": ["Neither spin has a gap at the Fermi level in HSE06.", "The remaining notes are on the crystal's structure and ground state.", "The magnetic order is undecided, since the lowest states are too close to rank with confidence.", "The crystal comes out as a metal with its U, which suits insulators: a U favours moments, and an order of charges or orbitals that would open a gap can be missed."]}, "run_times": {"this_property": ["HSE06 single point with band energies, 2 runs (4 atoms, 432 k-points, bands at 4 k-points, spin-polarised): 25 to 31 s each on 16 vCPUs (AMD EPYC).", "PBEsol+U single point, 2 runs (4 atoms, 49 k-points, spin-polarised): 5 to 6 s each on 4 vCPUs (AMD EPYC).", "PBEsol+U search for the lowest filling of the orbitals (4 atoms, 49 k-points, spin-polarised, light settings): 3 s on 4 vCPUs (AMD EPYC).", "Together these used 16 vCPU-minutes."]}}